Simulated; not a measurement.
{"formula": "BiHgN", "space_group": "C2/m", "property": "plasma frequency and Fermi velocity", "method": {"name": "r²SCAN+rVV10", "program": "The DFT code and BoltzTraP2 26.3.1", "known_error": "In our tests on 28 metals, its plasma frequencies missed the measured ones by 13% in the median and were mostly too high, most of all in the magnets Fe and FeSn, at 1.7 and 2.6 times the measured."}, "caution": "Some of these results are doubtful; see the notes after them.", "values": {"plasma_frequency_eV": null, "rms_fermi_velocity_1e5_m_per_s": null, "resistivity_times_mean_free_path_1e-16_ohm_m2": null}, "structure": {"cell": {"a": 8.692, "b": 5.027, "c": 8.967, "beta": 108.29}, "sites": [["Bi", "4i", 0.0618, 0, 0.1754], ["Hg", "4i", 0.2713, 0, 0.8219], ["N", "4i", 0.4382, 0, 0.5036]], "relaxed_in": "r²SCAN+rVV10", "starting_structure": "a calculated one from the Open Quantum Materials Database"}, "ground_state": {"method": "r²SCAN+rVV10", "program": "dft", "energy_above_hull_meV_per_atom": 152, "magnetic_order": "none"}, "notes_on_the_results": {"notes": ["The sums over the Fermi surface are at 300 K, without spin–orbit coupling. The plasma frequency is Drude's, unscreened. All electrons are taken to have one mean free path λ, which isn't calculated. Correlations that make electrons heavier are left out. The figures below failed a check, so they are only a guide, and aren't given as values.", "The plasma frequency is 0.77 eV along b, 0.74 along a and 0.09 normal to the ab plane, with a root mean square of 0.62. The root-mean-square velocity is 3.74 × 10⁵ m/s. On their own k-mesh, these sums have 0.032 states per eV and atom at the Fermi level.", "The resistivity times λ is 343 × 10⁻¹⁶ Ω m² along b, 361 along a and 15000 normal to the ab plane, with a harmonic mean of 521. A product of over 999 isn't given as a value, since it is only rough, and the k-mesh's noise can make it far too low.", "These figures aren't quite converged: between the two densest k-meshes that were used, the lowest, the middle and the highest plasma frequency differ by 0.00, 0.03 and 0.05 eV, and their root mean square by 5%.", "A plasma frequency under 0.2 eV may be mostly the k-mesh's noise.", "These figures fail our check of the slopes at some points, where the interpolated ones are about 19% too shallow.", "The remaining notes are on the crystal's structure and ground state.", "The crystal's relaxation began in space group P-1 with 6 atoms in the primitive cell, and ended within 0.03 Å of the higher symmetry of space group C2/m.", "The ground state's bands, in r²SCAN+rVV10, touch or overlap only slightly, and that functional can close a real gap.", "Spin–orbit coupling takes the ground state's density of states at the Fermi level from 0.04 to 0.13 per eV per atom."]}, "run_times": {"this_property": ["r²SCAN+rVV10 single point with band energies, 13 runs (6 atoms, 108 k-points): from 7 s (bands at 320 k-points) to 61 s (bands at 3,145 k-points) on 16 vCPUs (AMD EPYC), summing to 6.3 min.", "BoltzTraP2, band interpolation and Boltzmann transport, 3 runs (6 atoms, 3 bands): from 3 s (203 irreducible k-points) to 8 s (1,460 irreducible k-points) on 4 vCPUs (AMD EPYC), summing to 15 s.", "BoltzTraP2, band interpolation and Boltzmann transport, 2 runs (6 atoms, 3 bands): 42 s (4,372 irreducible k-points) and 8.3 min (12,581 irreducible k-points) on 32 vCPUs (AMD EPYC).", "Together these used 6.5 vCPU-hours."]}}